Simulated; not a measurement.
{"material": "amorphous Ge₄₀Se₆₀", "family": "chalcogenide glasses", "design": {"Ge": 40, "As": 0, "Sb": 0, "Si": 0, "Ga": 0, "chalcogens": {"Se": 100}}, "nominal_atomic_percent": {"Ge": 40, "Se": 60.0}, "method": "A learned potential (a NEP fitted to r²SCAN-D3) cooled 16 melts of about 400 atoms from 1400 K at 0.5 K/ps in LAMMPS. The melts were cooled under 0.1 GPa, which was then released. The densities and neighbours are the potential's, at 300 K, over the 16 that stayed amorphous. The mean coordination counts an atom's neighbours, which lie within 1.18 times the sum of the covalent radii. The neighbours are counted in the same way. The rest are means over small cells, which the potential quenched faster. r²SCAN-D3 in the DFT code relaxed the atoms without spin, in a cell whose volume the potential had set, and HSE06 was run on the result. A gap lies between a cell's highest filled and lowest empty levels at Γ. The gap without tail states leaves about four orbitals per hundred atoms out of each band. The formation energy is from the elements' crystals, with no correction. The quench is many orders of magnitude faster than any real melt's, and the glass has no hydrogen or pores, so a deposited film may be denser or lighter. This composition may crystallise or unmix when it is really melted. In tests r²SCAN-D3 lowered the potential's resting cells by 20 to 75 meV/atom, so the potential's structures are approximate.", "check_against_measurements": {"summary": "This method's density was compared with 44 bulk chalcogenide glasses. It was 5% low on average and 12% low at worst, and a change between any two was off by 4.4% (root mean square). Between like glasses of one series it did no better than keeping the volume of an atom constant. The error follows the composition, for a reason that is unchecked. Ge–As–Se glasses with at most 25% Ge and at least 60% Se were 6 to 10% too light and GeS₂ 12%, while selenides with 33 to 40% Ge were within 2%, glasses with Ga within about 3%, and tellurides 0 to 5% too light. The number density is the same quantity over the known mean mass, so it has the same errors. No deposited film was compared, and nor was any gap, formation energy or coordination number.", "properties": {"density": {"bar": "met", "least_change_taken_as_resolved": "13%"}, "number density": {"bar": "met", "least_change_taken_as_resolved": "13%"}}}, "density_g_per_cm3": {"mean": 4.378, "standard_error": 0.016}, "atoms_per_nm3": {"mean": 34.49, "standard_error": 0.123}, "mean_coordination": {"mean": 2.802, "standard_error": 0.005}, "formation_energy_ev_per_atom": {"mean": -0.179, "standard_error": 0.004}, "r2scan_gap_ev": {"mean": 1.018, "standard_error": 0.085}, "r2scan_gap_without_tail_states_ev": {"mean": 1.613, "standard_error": 0.041}, "hse06_gap_ev": {"mean": 1.443, "standard_error": 0.09}, "hse06_gap_without_tail_states_ev": {"mean": 2.092, "standard_error": 0.039}, "each_glass_density_g_per_cm3": [4.448, 4.348, 4.323, 4.362, 4.402, 4.407, 4.448, 4.278, 4.339, 4.439, 4.356, 4.355, 4.291, 4.472, 4.457, 4.316], "neighbours": {"Ge": {"Ge": {"number": 0.304, "distance_angstrom": 2.569}, "Se": {"number": 3.35, "distance_angstrom": 2.453}}, "Se": {"Ge": {"number": 2.233, "distance_angstrom": 2.453}}}, "small_cells": {"asked": 6, "relaxed": 6, "with_hse06": 6, "whose_relaxation_ended_early": 0, "with_crystalline_order": 0}, "run_times": ["a learned potential's quench at 0.5 K/ps in LAMMPS, 4 melts to a run, 4 runs (400 atoms): 4,548 to 4,678 s each on 4 vCPUs (Intel Xeon).", "a learned potential's quench of 6 small cells in LAMMPS (80 atoms): 173 s on 4 vCPUs (Intel Xeon).", "r²SCAN-D3 relaxation, 6 runs (80 atoms): 152 to 451 s each on 16 vCPUs (AMD EPYC, Intel Xeon).", "r²SCAN-D3 single point, 6 runs (80 atoms): 10 to 45 s each on 16 vCPUs (AMD EPYC, Intel Xeon).", "HSE06 single point, 6 runs (80 atoms): 27 to 48 s each on 16 vCPUs (AMD EPYC, Intel Xeon)."]}